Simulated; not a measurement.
{"formula": "Ga27As26N", "space_group": "P1", "property": "surface energy and band edges", "of": {"face": "(0 1 0)", "terminations": ["Ga, with As at 0.32 Å, Ga at 0.63 Å and As at 0.81 Å beneath it as cut", "As, with Ga at 0.32 Å, As at 0.46 Å and GaAs at 0.83 Å beneath it as cut"]}, "method": {"name": "r²SCAN on a slab", "program": "dft"}, "notes": ["The cut breaks 9.2 Ga–As (2.44 to 2.50 Å) bonds per nm², for the two new faces together.", "The slab's two sides differ, so its energy and stress are their means, and any pair of numbers is in the order of the terminations.", "The slab is bare and stoichiometric. A learned potential (PET-OMat) chose its cut."], "caution": "Some of these results are doubtful; see the notes after them.", "structure": {"cell": {"a": 6.882, "b": 13.181, "c": 14.335, "alpha": 67.9, "beta": 85.42, "gamma": 85.01}, "sites": [["Ga", "1a", 0, 0, 0], ["Ga", "1a", 0.0177, 0.1609, 0.4059], ["Ga", "1a", 0.0405, 0.0774, 0.6989], ["Ga", "1a", 0.1148, 0.2237, 0.1156], ["Ga", "1a", 0.1475, 0.2975, 0.8168], ["Ga", "1a", 0.1812, 0.3713, 0.5194], ["Ga", "1a", 0.2198, 0.4449, 0.2231], ["Ga", "1a", 0.2599, 0.5225, 0.9256], ["Ga", "1a", 0.2938, 0.5942, 0.6295], ["Ga", "1a", 0.3386, 0.6636, 0.334], ["Ga", "1a", 0.3704, 0.7435, 0.0373], ["Ga", "1a", 0.4067, 0.8224, 0.7366], ["Ga", "1a", 0.4372, 0.8952, 0.4421], ["Ga", "1a", 0.482, 0.9686, 0.1477], ["Ga", "1a", 0.5194, 0.041, 0.8449], ["Ga", "1a", 0.573, 0.1292, 0.5289], ["Ga", "1a", 0.605, 0.1901, 0.2831], ["Ga", "1a", 0.6293, 0.2587, 0.9705], ["Ga", "1a", 0.6667, 0.3339, 0.6692], ["Ga", "1a", 0.7044, 0.3786, 0.3759], ["Ga", "1a", 0.7416, 0.4822, 0.0754], ["Ga", "1a", 0.7755, 0.5571, 0.7779], ["Ga", "1a", 0.8087, 0.6281, 0.4793], ["Ga", "1a", 0.8485, 0.6998, 0.1887], ["Ga", "1a", 0.8888, 0.7797, 0.8882], ["Ga", "1a", 0.9213, 0.8525, 0.5898], ["Ga", "1a", 0.9612, 0.9253, 0.2972], ["As", "1a", 0.0252, 0.804, 0.0298], ["As", "1a", 0.0615, 0.8817, 0.7291], ["As", "1a", 0.0897, 0.9627, 0.4333], ["As", "1a", 0.1371, 0.0294, 0.1391], ["As", "1a", 0.1745, 0.1032, 0.8408], ["As", "1a", 0.2103, 0.1797, 0.5378], ["As", "1a", 0.2466, 0.2488, 0.259], ["As", "1a", 0.2868, 0.3262, 0.9562], ["As", "1a", 0.3226, 0.3991, 0.6586], ["As", "1a", 0.368, 0.4664, 0.363], ["As", "1a", 0.3983, 0.5482, 0.066], ["As", "1a", 0.4342, 0.6257, 0.7666], ["As", "1a", 0.4671, 0.6983, 0.4716], ["As", "1a", 0.5096, 0.7718, 0.1768], ["As", "1a", 0.5456, 0.8452, 0.8783], ["As", "1a", 0.5833, 0.927, 0.577], ["As", "1a", 0.6216, 0.9983, 0.2883], ["As", "1a", 0.6572, 0.0671, 0.9875], ["As", "1a", 0.6947, 0.1435, 0.6832], ["As", "1a", 0.7669, 0.2855, 0.1136], ["As", "1a", 0.8032, 0.3612, 0.8104], ["As", "1a", 0.836, 0.4308, 0.5079], ["As", "1a", 0.8742, 0.5021, 0.2193], ["As", "1a", 0.9155, 0.5848, 0.917], ["As", "1a", 0.9494, 0.6567, 0.6188], ["As", "1a", 0.9932, 0.7295, 0.3248], ["N", "1a", 0.7264, 0.2146, 0.3984]], "relaxed_in": "r²SCAN", "starting_structure": "a calculated one from the Open Quantum Materials Database", "slab": {"atoms": 108, "thickness_A": 24.4, "surface_cell": {"a": 6.88, "b": 14.33, "gamma": 94.6}}}, "values": {"mean_surface_energy_J_per_m2": null, "ionisation_energy_eV": null, "electron_affinity_eV": null}, "ground_state": {"method": "r²SCAN", "program": "dft", "energy_above_hull_meV_per_atom": 28, "magnetic_order": "none"}, "notes_on_the_results": {"notes": ["As cut, the slab seems to have an electric field inside, from a polar cut or from charge that passes between its sides, and it wasn't relaxed. Another termination of this face needn't have one. Such a field tilts a slab's levels, and makes its energy depend on its thickness. So its figures are unreliable, and none is given as a value.", "The remaining notes are on the crystal's structure and ground state.", "At its size, the gap in r²SCAN is typically 20 to 40% too narrow, by our tests, and can be under half the real one."], "on_the_method": {"known_error": "None applies, since it gives no value."}}, "run_times": {"this_property": ["The learned potential PET-OMat, first guess at the structure, which DFT may not use (54 atoms): 14 s on 4 vCPUs (AMD EPYC).", "The learned potential PET-OMat, screening and relaxations of candidate slabs, 5 runs (at most 128 atoms): from 1.7 min (1 face) to 13 min (12 faces) on 16 vCPUs, summing to 24 min.", "r²SCAN single point, 26 runs: from 44 s (54 atoms, 30 k-points) to 9.1 min (162 atoms, 20 k-points, cell with vacuum) on 16 vCPUs, summing to 1.7 h.", "r²SCAN single point, 2 runs (54 atoms, 36 k-points): 8.3 to 8.8 min each on 4 vCPUs (Intel Xeon).", "r²SCAN single point, 5 runs: from 5.7 min (216 atoms, 9 k-points, cell with vacuum) to 20 min (216 atoms, 20 k-points, cell with vacuum) on 32 vCPUs, summing to 68 min.", "r²SCAN relaxation in a fixed cell (108 atoms, 4 k-points, cell with vacuum, 4 steps): 7 s on one H100 GPU.", "r²SCAN relaxation in a fixed cell, 3 runs (4 k-points, cell with vacuum, 5 steps): from 1.7 min (108 atoms) to 2.9 min (162 atoms) on 16 vCPUs (AMD EPYC), summing to 7.1 min.", "r²SCAN single point with band energies, 4 runs: from 20 s (54 atoms, 12 k-points, bands at 1 k-point) to 8.4 min (162 atoms, 6 k-points, bands at 14 k-points, cell with vacuum) on 16 vCPUs (AMD EPYC), summing to 18 min.", "HSE06 single point (54 atoms, 4 k-points): 1.7 min on 32 vCPUs (AMD EPYC).", "Together these used 78 vCPU-hours and 7 s of an H100.", "These runs were for 10 cuts of its faces together."]}}